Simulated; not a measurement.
{"formula": "LuAgSi", "space_group": "P-62m", "property": "band gap", "method": {"name": "HSE06, without phonons or spin–orbit coupling", "program": "dft", "known_error": "In our tests HSE06 closed several narrow gaps, of up to 0.3 eV, and an optical one of 0.75 eV. A zero can also be false where the real crystal has a lower symmetry."}, "caution": "The crystal's structure or ground state is in some doubt; see the notes after the results.", "values": {"band_gap_eV": 0.0}, "structure": {"cell": {"a": 6.908, "c": 4.108}, "sites": [["Lu", "3f", 0.4188, 0, 0], ["Ag", "3g", 0.7488, 0, 0.5], ["Si", "1a", 0, 0, 0], ["Si", "2d", "1/3", "2/3", 0.5]], "relaxed_in": "r²SCAN", "starting_structure": "a calculated one from the Materials Project"}, "ground_state": {"method": "r²SCAN", "program": "dft", "energy_above_hull_meV_per_atom": 0, "band_gap_eV": 0.0, "magnetic_order": "none"}, "notes_on_the_results": {"notes": ["The valence and conduction bands overlap, by at least 0.31 eV.", "The remaining notes are on the crystal's structure and ground state.", "Learned potentials relaxed some other structures of this formula and put them higher, and DFT didn't calculate them, so one may still be lower."]}, "run_times": {"this_property": ["HSE06 single point with band energies (9 atoms, 112 k-points, bands at 6 k-points): 1.9 min on 16 vCPUs (AMD EPYC)."]}}